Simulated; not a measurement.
{"formula": "NbNiP", "space_group": "Pnma", "property": "dilute substitutional solute", "of": {"solute": "Bi"}, "method": {"name": "r²SCAN supercell, relaxed in a fixed cell and corrected for its strain", "program": "dft", "known_error": "In pure non-magnetic metals, plain r²SCAN missed 22 measured heats of solution by 0.13 eV on average and up to 0.5, 32 changes of volume by 0.6 Å³ and up to 3.8, with transition metals' the worst, and 18 bindings with a vacancy by 0.07 eV and up to 0.2, and all three heats at saturation were 0.3 to 0.7 eV too high; no compound was checked."}, "notes": ["One atom of Bi took the place of one of P or Nb or Ni in a supercell of 48 atoms that repeats every 9.3 Å, and the atoms were relaxed in the fixed cell. Each of three unlike sites was calculated."], "values": {"replaces": "P", "heat_of_solution_from_its_element_eV": 2.96, "chemical_potential_of_the_replaced_atom_for_that_heat_from_its_element_eV": -1.51, "heat_of_solution_at_saturation_eV": 2.96, "change_of_volume_Å3_per_solute_atom": 15.2}, "structure": {"cell": {"a": 6.115, "b": 3.577, "c": 7.057}, "sites": [["Nb", "4c", 0.0209, 0.25, 0.1667], ["Ni", "4c", 0.1508, 0.25, 0.5684], ["P", "4c", 0.2842, 0.25, 0.8791]], "relaxed_in": "r²SCAN", "starting_structure": "a calculated one from the Materials Project"}, "ground_state": {"method": "r²SCAN", "program": "dft", "energy_above_hull_meV_per_atom": 0, "magnetic_order": "none"}, "notes_on_the_results": {"notes": ["Its heat of solution on P is 2.96 eV, counted from rhombohedral Bi (space group R-3m). That is for the growth of the host that favours the solute most, with a chemical potential, counted from the element at 0 K, of −1.51 eV for P, in equilibrium with solid Nb₅Ni₄P₄ from the Materials Project and solid NbNi₄P₂ from Alexandria. The heat would be 3.76 eV on Nb and 7.11 eV on Ni, in the growth that favours each. So those differences needn't be site preferences. The Bi prefers the site of P to that of Nb by 1.33 eV where the host is grown poorest in P, the site of Nb to that of P by 0.14 eV where it is poorest in Nb, and the site of P to that of Nb by 0.93 eV where it is poorest in Ni. None of the compounds of Bi that were calculated would form first in that growth, so the heat at saturation is the same. The higher the heat at saturation, the less dissolves.", "With the Bi on P, relaxing moves the nearest atoms: 4 Ni by 0.22 Å outwards on average; 5 Nb by 0.15 Å outwards on average. The Bi ends 0.07 Å off the site, and as nearest neighbours has 4 Ni at 2.47 to 2.56 Å and 5 Nb at 2.74 to 2.78 Å. By the cell's stress and the host's bulk modulus, each atom of Bi would swell the crystal by 15.2 Å³, or 118% of a mean atom's volume. For the fixed cell's strain, 0.18 eV has been taken off its energy there. For a large misfit, larger cells changed the heats by up to 0.2 eV in our three tests, and may change them by more. This state has no moments, and no run started with one on the solute.", "On Nb the Bi would change the volume by +12.2 Å³, and has 6 Ni at 2.73 to 2.97 Å, 5 P at 2.73 to 2.80 Å and 3 Nb at 2.99 to 3.20 Å. On Ni it would change the volume by +20.6 Å³, and has 4 P at 2.63 to 2.71 Å, 2 Ni at 2.75 Å and 6 Nb at 2.79 to 2.93 Å.", "No site between the atoms was calculated. Each cell was relaxed again after the Bi had been pushed 0.3 Å off its place, so that no symmetry could hold it. That gained no more than 0.02 eV. A lower form may still have been missed. Zero-point motion and the entropy of vibrations are left out."]}, "run_times": {"this_property": ["Choice of a supercell: 2 s on 16 vCPUs (AMD EPYC).", "r²SCAN single point, 9 runs: from 8 s (12 atoms, 864 k-points) to 2.1 min (48 atoms, 6×6×6 k-mesh) on 16 vCPUs (AMD EPYC), summing to 8.8 min.", "r²SCAN relaxation in a fixed cell, 9 runs (48 atoms, 3×3×3 k-mesh): from 37 s (5 steps) to 55 s (6 steps) on 16 vCPUs (AMD EPYC), summing to 6.8 min.", "Together these used 4.2 vCPU-hours.", "Its runs, timed or not, include those on the perfect crystal, but not any shared ones behind its elements' energies and its competing phases."]}}